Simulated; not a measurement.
{"formula": "C32H16Cl2GeN8", "space_group": "P-1", "property": "band gap", "method": {"name": "HSE06, without phonons or spin–orbit coupling, but for the values that name the coupling", "program": "dft", "known_error": ""}, "notes": ["Coordinates of k are in the reciprocal axes of the conventional cell."], "structure": {"cell": {"a": 7.071, "b": 8.579, "c": 10.861, "alpha": 73.88, "beta": 80.43, "gamma": 84.42}, "sites": [["Ge", "1a", 0, 0, 0], ["C", "2i", 0.0029, 0.2101, 0.1766], ["C", "2i", 0.0322, 0.6759, 0.6237], ["C", "2i", 0.0631, 0.7844, 0.6915], ["C", "2i", 0.1116, 0.709, 0.4938], ["C", "2i", 0.1735, 0.9198, 0.6323], ["C", "2i", 0.1739, 0.0059, 0.7292], ["C", "2i", 0.1802, 0.309, 0.9746], ["C", "2i", 0.2217, 0.8446, 0.4342], ["C", "2i", 0.2553, 0.2221, 0.7952], ["C", "2i", 0.2552, 0.9512, 0.5029], ["C", "2i", 0.3036, 0.4259, 0.883], ["C", "2i", 0.3524, 0.3699, 0.7719], ["C", "2i", 0.3726, 0.569, 0.8898], ["C", "2i", 0.4573, 0.4033, 0.3288], ["C", "2i", 0.4737, 0.4534, 0.6652], ["C", "2i", 0.4927, 0.6537, 0.7822], ["N", "2i", 0.0658, 0.9248, 0.8423], ["N", "2i", 0.112, 0.3191, 0.0927], ["N", "2i", 0.1535, 0.1889, 0.9181], ["N", "2i", 0.2641, 0.1403, 0.7078], ["H", "2i", 0.0516, 0.4291, 0.3284], ["H", "2i", 0.0892, 0.6291, 0.4363], ["H", "2i", 0.281, 0.8657, 0.3326], ["H", "2i", 0.3407, 0.0557, 0.4574], ["H", "2i", 0.3333, 0.6137, 0.975], ["H", "2i", 0.3643, 0.334, 0.4116], ["H", "2i", 0.4514, 0.234, 0.2155], ["H", "2i", 0.5129, 0.4061, 0.5814], ["Cl", "2i", 0.2656, 0.858, 0.0817]], "relaxed_in": "r²SCAN+rVV10", "starting_structure": "a measured one from the Crystallography Open Database"}, "values": {"band_gap_eV": 1.3, "gap_type": "indirect", "valence_top_at": "Γ", "conduction_bottom_at": "zone-boundary point k = (0, 0, 0.5)", "least_direct_gap_eV": 1.33, "least_direct_gap_at": "Γ", "band_gap_with_spin_orbit_eV": 1.3}, "ground_state": {"method": "r²SCAN+rVV10", "program": "dft", "energy_above_hull_meV_per_atom": 218, "band_gap_eV": 1.06, "magnetic_order": "none"}, "notes_on_the_results": {"notes": ["Spin–orbit coupling doesn't change the gap in r²SCAN on this structure, and so is taken not to change HSE06's.", "The remaining notes are on the crystal's structure and ground state.", "Its volume ends 6% smaller than in the measured structure from which it began. The calculation leaves out thermal and zero-point expansion."]}, "run_times": {"this_property": ["HSE06 single point with band energies (59 atoms, 18 k-points, bands at 8 k-points): 59 s on 32 vCPUs (Intel Xeon).", "r²SCAN single point, 2 runs (59 atoms): 7 s (18 k-points) and 13 s (72 k-points) on 16 vCPUs (AMD EPYC).", "r²SCAN single point with band energies, 2 runs (59 atoms, 18 k-points): 13 s (bands at 30 k-points) and 23 s (bands at 81 k-points) on 16 vCPUs (AMD EPYC).", "r²SCAN+SOC single point with band energies (59 atoms, 18 k-points, with a search for the band edges over many further k-points): 28 s on 16 vCPUs (AMD EPYC).", "Together these used 54 vCPU-minutes.", "Of these, the runs added for a study of the band edges with spin–orbit coupling (methods run: r²SCAN, r²SCAN+SOC) used 22 vCPU-minutes.", "A calculation may also rest on runs that weren't added for it."]}}